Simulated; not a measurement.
{"formula": "Ag2MnSnS4", "space_group": "I-42m", "property": "magnetic ground state among collinear orders", "method": {"name": "r²SCAN", "program": "dft", "known_error": "On insulators without a U in our tests, it told rightly whether a magnet has a net moment or is an antiferromagnet in 124 of 135, missed measured ordered moments by 0.4 μB on average, and gave an order to 9 of 22 that really have none. Its competing phases and elements may have used any of our builds. Put on one zero, their energies agreed within 0.13 meV per atom in nine of ten, but about one magnetic run in fifty ended in another state."}, "notes": ["The moments are spins alone, and a site's is that within a sphere whose radius is about 0.4 of its atom's shortest bond.", "The values with spin–orbit coupling rest on a further run, with no atom moved and the spins started along c. All the others leave it out."], "caution": "Some of these results are doubtful; see the notes after them.", "structure": {"cell": {"a": 5.613, "c": 11.971}, "sites": [["Ag", "4d", 0, 0.5, 0.25], ["Mn", "2a", 0, 0, 0], ["Sn", "2b", 0, 0, 0.5], ["S", "8i", 0.2502, 0.2502, 0.1165]], "relaxed_in": "r²SCAN", "starting_structure": "a calculated one from the Alexandria database"}, "values": {"magnetic_order": "antiferromagnetic", "kind_of_order_is_decided_in_this_method": true, "net_moment_μB_per_formula_unit": 0.0, "site_moments_μB": {"Mn": [4.2, -4.2]}, "with_spin_orbit": {"sizes_of_spin_moments_μB": {"Mn": 4.2}}, "without_it_on_the_same_k_points": {"sizes_of_spin_moments_μB": {"Mn": 4.2}}, "list_of_orders": [{"order": "the ground state's order (spins opposed in half of the Mn–Mn pairs at 5.61 Å and half at 7.18 Å)", "energy_meV_per_magnetic_atom": -11.5}, {"order": "spins opposed in all of the Mn–Mn pairs at 5.61 Å and half at 7.18 Å", "energy_meV_per_magnetic_atom": -3.7}, {"order": "spins opposed in none of the Mn–Mn pairs at 5.61 Å and all at 7.18 Å", "energy_meV_per_magnetic_atom": -1.6}, {"order": "parallel spins", "energy_meV_per_magnetic_atom": 0}]}, "ground_state": {"method": "r²SCAN", "program": "dft", "energy_above_hull_meV_per_atom": 13}, "notes_on_the_results": {"notes": ["By their coarse meshes of k-points, the list's energies can be several meV off.", "The crystal lies 13 meV per atom above another structure of this formula, one built by analogy with a form of Ag₂ZnSnS₄, in space group I-4.", "Spins are opposed in half of the Mn–Mn pairs at 5.61 Å and in half at 7.18 Å. The spins form alternating (101) layers, 5.1 Å apart.", "This is the lowest state found from four collinear starts. The list's distances and energies, per Mn, are from rougher runs with fewer k-points, on the structure relaxed from parallel spins. With the full k-points, and relaxed only where that promised a gain, this state lies 11.0 meV per Mn below parallel spins. Relaxing this order promised next to no gain, so its structure is the one to which the parallel start relaxed.", "Without a U, the gap in r²SCAN of a compound with moments on an open d shell can be several times too narrow."]}}